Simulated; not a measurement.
{"formula": "Y2Au3Ga5", "space_group": "Cmc2_1", "property": "orbital make-up of the electronic states", "method": {"name": "r²SCAN, with Löwdin's projections of the states", "program": "our DFT code", "known_error": "In our tests on 61 crystals, our DFT code and VASP agreed within 0.05 eV on a centre and 1 point on a share nine times in ten, but another choice of orbitals often changes a share by 10 to 60% of itself, and typically moves a centre by 0.1 eV, or by 0.3 for an early metal's d and 0.7 for a metal's p."}, "notes": ["Our DFT code projects the states on free atoms' orbitals, made orthogonal by Löwdin's method, and our own script averages over energy, so counts and shares are approximate.", "A shell's centre is the mean energy of the middle 80% of its filled states, over all its element's atoms, and its marks are the means around their 10% and 90% points. Its count includes its share of the bonds, so a formally empty shell has one too.", "Energies are from the Fermi level, and states are counted down to −12 eV, or −17 for Y 4d, Ga 4s and Ga 4p. A shell may have gaps between its marks, so its centre is a mean and needn't be a level. Weight in a distant band can pull a mark far out, and the centre too.", "Densities of states are of both spins, and are converged to about 5%, except beside narrow peaks and in dips. Those at the Fermi level are averaged over about 0.1 eV, so beside a steep edge they take in its tail.", "The rest of the states lies in shells that aren't named, such as most elements' outer s, or in no orbital, as between the atoms. Most metals' empty p shells aren't projected on, so their neighbours' counts and shares take in part of that weight.", "The d shell of Y is wide enough to take in part of the neighbours' states, so its weight in the filled states and at the Fermi level can be too high.", "These states are calculated without spin–orbit coupling, which would split Au 5d."], "values": {"filled_shells": {"Y 4d": {"electrons_per_atom": 2.2, "centre_eV": -2.84, "lower_mark_eV": -7.4, "upper_mark_eV": -0.4}, "Au 5d": {"electrons_per_atom": 9.5, "centre_eV": -5.57, "lower_mark_eV": -6.7, "upper_mark_eV": -4.2}, "Ga 4s": {"electrons_per_atom": 1.2, "centre_eV": -6.63, "lower_mark_eV": -9.6, "upper_mark_eV": -2.0}, "Ga 4p": {"electrons_per_atom": 2.3, "centre_eV": -3.44, "lower_mark_eV": -7.7, "upper_mark_eV": -0.7}}, "states_at_the_fermi_level_per_eV_per_atom": 0.29, "mean_states_per_eV_per_atom_in_ranges_from_the_fermi_level": {"−1.5 to 0 eV": 0.43, "−0.3 to 0 eV": 0.33, "0 to 0.3 eV": 0.24, "0 to 1.5 eV": 0.32}, "shares_at_the_fermi_level_percent": {"Ga 4p": 43, "Y 4d": 33, "Ga 4s": 8, "Au 5d": 7, "the rest": 9}, "states_at_the_fermi_level_per_eV_per_atom_of_its_element": {"Y 4d": 0.49, "Au 5d": 0.066, "Ga 4s": 0.047, "Ga 4p": 0.25}}, "structure": {"cell": {"a": 4.358, "b": 24.88, "c": 6.997}, "sites": [["Y", "4a", 0, 0.0173, 0], ["Y", "4a", 0, 0.3251, 0.0084], ["Au", "4a", 0, 0.1073, 0.7298], ["Au", "4a", 0, 0.2779, 0.5185], ["Au", "4a", 0, 0.4476, 0.785], ["Ga", "4a", 0, 0.1043, 0.3437], ["Ga", "4a", 0, 0.2065, 0.2225], ["Ga", "4a", 0, 0.2076, 0.8124], ["Ga", "4a", 0, 0.3826, 0.4815], ["Ga", "4a", 0, 0.4499, 0.1746]], "relaxed_in": "r²SCAN", "starting_structure": "a calculated one from the Alexandria database"}, "ground_state": {"method": "r²SCAN", "program": "our DFT code", "energy_above_hull_meV_per_atom": 0, "magnetic_order": "none"}, "notes_on_the_results": {"notes": ["Within 1.5 eV of the Fermi level the density of states, per eV and atom and averaged over about 0.1 eV, is highest (0.57) at the upper end of that range. Within 1.5 eV of the Fermi level it is lowest (0.18) at +0.75 eV."]}, "run_times": {"this_property": ["Our DFT code, r²SCAN single point with density of states (20 atoms, 320 k-points, 2,250-point k-mesh for the density of states): 3.6 min on 16 vCPUs (AMD EPYC)."]}}